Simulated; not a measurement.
{"formula": "Sr2YbPaO6", "space_group": "R-3m", "property": "refractive index and optical absorption", "method": {"name": "r²SCAN by independent particles, moved to HSE06's gap, without excitons, local fields, phonons or spin–orbit coupling", "program": "dft", "known_error": "We have no test on compounds of ytterbium, and in our tests on 54 other crystals with direct gaps over 1.2 eV, it missed the refractive index measured below the gap by 3% on average."}, "notes": ["Spin–orbit coupling, which is left out, splits a partly filled f shell, and may change the gap and this spectrum markedly.", "The onsets share the error of HSE06's gap. We have no test on such magnets, and in our tests on 44 magnetic insulators of 3d metals HSE06 missed the measured gap by 0.7 eV on average.", "Coordinates of k are in the reciprocal axes of the conventional cell.", "The remaining notes are on the crystal's structure and ground state.", "Few compounds of Pa have been made, so a missing competing phase is likelier than usual.", "r²SCAN binds trivalent Yb too weakly, by about 0.6 eV for each Yb atom beyond its usual error, and divalent YbCl₂ by 0.4, in our tests against measurement. It also puts Yb's filled 4f levels too high, which narrows the gap of a compound of divalent Yb or closes it.", "Beside the open 4f shell of trivalent Ce, Eu or Yb, the gap in r²SCAN usually opens at the 4f levels, and was 4 to 8 times too narrow in our tests on five oxides.", "With spin–orbit coupling a gap in r²SCAN is usually too narrow, so it needn't be nearer the real one than the gap without.", "r²SCAN can choose the wrong magnetic order, or give one to a crystal that really has none."], "caution": "Some of these results are doubtful; see the notes after them.", "values": {"refractive_index_at_long_wavelengths": 1.79, "electronic_permittivity": 3.21, "refractive_index_at_589_nm": 1.81, "refractive_index_at_589_nm_by_polarisation": {"across c": 1.8, "along c": 1.83}, "birefringence_at_long_wavelengths": 0.029, "birefringence_at_589_nm": 0.03, "abbe_number": 63, "onset_of_direct_absorption_at_1_per_μm_eV": 4.85, "onset_above_band_gap_eV": 0.18, "onset_of_direct_absorption_at_10_per_μm_eV": 6.17, "direct_absorption_at_589_nm_per_μm": 0, "efficiency_of_an_ideal_solar_cell_0.5_μm_thick_by_direct_absorption_percent": 0.0}, "structure": {"cell": {"a": 6.082, "c": 15.252}, "sites": [["Sr", "6c", 0, 0, 0.2725], ["Yb", "3a", 0, 0, 0], ["Pa", "3b", 0, 0, 0.5], ["O", "18h", 0.1589, 0.8411, 0.5895]], "relaxed_in": "r²SCAN", "starting_structure": "a guess, made by putting other elements into a known structure and scaling its cell"}, "ground_state": {"method": "r²SCAN", "program": "dft", "energy_above_hull_meV_per_atom": 102, "magnetic_order": "ferromagnetic", "kind_of_order_is_decided_in_this_method": false}, "notes_on_the_results": {"notes": ["The shift to HSE06's gap, of 3.80 eV, is probably set by d or f levels. It would then be false for the other transitions, and this spectrum far from the real one.", "Every transition is moved up by 3.80 eV, which makes the least direct gap 4.85 eV, as in HSE06. The band gap in HSE06 is 4.67 eV, and without a phonon or the flip of a spin nothing is absorbed between the two.", "The transition across r²SCAN's least direct gap, at a point near k = (0.25, 0.48, 0.55), is forbidden or nearly so: its Kane energy 2|p|²/m is under 0.01 eV. No transition at that point up to 3.0 eV higher has a mean Kane energy of 1 eV.", "Up to 12 eV, the mean ε₂, smoothed by 0.1 eV, has peaks of 0.70 at 6.2 eV, 0.38 at 7.7 eV and 6.5 at 11.4 eV.", "The shift exceeds the gap that it corrects, so the strength of the absorption near the edge is uncertain. Where that absorption is strong, the index is uncertain too, even at long wavelengths. In a magnet one shift for all transitions is crude, and those within an ion's own shell, which colour many such crystals, are missing. With Pa, spin–orbit coupling could lower the edge by anything from almost nothing to about 1.2 eV, and no value from this spectrum is corrected for that. If p, d or f levels of Pa form a band edge, spin–orbit coupling mixes them, which can brighten a weak or forbidden transition, though not one that parity forbids. r²SCAN misplaces the f levels of Yb and Pa, so the transitions from or to them are unreliable.", "The remaining notes are on the crystal's structure and ground state.", "The crystal's relaxation began in space group Fm-3m with 10 atoms in the primitive cell, and didn't keep that symmetry.", "The magnetic order is undecided, since the lowest states are too close to rank with confidence.", "The gap depends on the order: in r²SCAN and on the same k-points, another state, with opposed spins and no net moment, has a gap that is 0.13 eV wider."]}, "run_times": {"this_property": ["HSE06 single point with band energies (10 atoms, 50 k-points, bands at 4 k-points, spin-polarised): 90 s on 16 vCPUs (Intel Xeon).", "r²SCAN single point with independent-particle optics, 2 runs (10 atoms, 6×6×6 k-mesh, spin-polarised): 71 s (1 k-point for the optics, 41 empty bands) and 21 min (61 empty bands, k·p interpolation between the k-points) on 4 vCPUs (Intel Xeon).", "Together these used 1.9 vCPU-hours."]}}